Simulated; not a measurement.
{"formula": "BaSe", "space_group": "Fm-3m", "property": "the electronic and static permittivities, Born charges and optical vibrations at Γ", "method": {"name": "the dielectric response, starting from the crystal as relaxed in PBEsol", "program": "our DFT code", "run_in": "PBEsol", "as_run": ["Our DFT code calculated the response to a field and the vibrations at Γ by perturbation theory in PBEsol, for the relaxed crystal. The k-mesh may be coarse for the vibrations. It wasn't refined further, since a small error in their forces would change the static permittivity by under 4%."], "by_quantity": ["birefringence: PBEsol, of the electrons alone, at long wavelengths; in size", "refractive index: PBEsol, of the electrons alone, at long wavelengths"], "in_general": "Perturbation theory gives the electronic permittivity and, except in most magnets, the Born charges. Where it can't take the ground state's functional, another stands in. Harmonic vibrations give the ions' part. Against measurements, r²SCAN's electronic permittivity was typically 5% off (HSE06's 2%), at worst 31% high or 66% low, and the top frequency 3%. Across 120 crystals, r²SCAN's static permittivity was typically 4% off below 20, and 21% above. Our DFT code gives the electrons' response and force constants. A repeat uses VASP. Our own scripts take slopes where runs give only forces or Berry phases, impose symmetry and sum rules, find the modes, and apply Gonze and Lee's formulas."}, "caution": "Some of these results are doubtful; see the notes after them.", "values": {"electronic_permittivity": 5.49, "static_permittivity": 13.8, "refractive_index": 2.343, "birefringence": 0, "lowest_optical_vibration_at_Γ_in_cm⁻¹": 107, "highest_vibration_at_Γ_without_the_longitudinal_shift_in_cm⁻¹": 107, "highest_vibration_at_Γ_with_the_longitudinal_shift_in_cm⁻¹": 169}, "structure": {"cell": {"a": 6.548}, "sites": [["Ba", "4a", 0, 0, 0], ["Se", "4b", 0.5, 0.5, 0.5]], "relaxed_in": "PBEsol", "starting_structure": "a measured one from the Crystallography Open Database"}, "notes_on_the_results": {"notes": ["Our DFT code calculated the response to a field and the vibrations at Γ by perturbation theory in PBEsol, for the relaxed crystal. The k-mesh may be coarse for the vibrations. It wasn't refined further, since a small error in their forces would change the static permittivity by under 4%.", "Electronic permittivity ε∞, with the ions held: 5.49. Well below the gap and above the vibrations, the mean gives a refractive index of 2.343.", "Born charges in e, as means over directions: Ba +2.59, Se −2.59.", "Static permittivity, with the ions free and the cell held: 13.8. The ions' part comes from the vibration at 107 cm⁻¹, whose kinetic energy is 63% Se and 37% Ba.", "Optical vibrations at Γ, without the longitudinal shift, in cm⁻¹: 107* (×3). Those marked * are infrared-active. With the field that a long polar wave brings, the highest frequency in any direction is 169 cm⁻¹."]}, "run_times": {"this_calculation": ["Our DFT code, PBEsol DFPT Γ-point phonons, permittivity and Born charges with their ground state (2 atoms, 6×6×6 k-mesh, 6×6×6 k-mesh for the field's response in a reduced basis): 10 s on 4 vCPUs (Intel Xeon)."]}}